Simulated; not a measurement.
{"formula": "Y4ScRu5", "space_group": "P4/mmm", "property": "relaxed structure and formation energy", "method": {"name": "r²SCAN", "program": "dft", "known_error": "On alloys and other crystals with few anions or none in our tests, it missed measured formation enthalpies by 0.05 eV per atom and volumes by 1.5% on average. Its competing phases and elements may have used any of our builds. Put on one zero, their energies agreed within 0.13 meV per atom in nine of ten, but about one magnetic run in fifty ended in another state."}, "notes": ["A learned potential took the relaxation's first steps, and DFT finished it. No distortion of lower symmetry was looked for, except any that an order of spins or orbitals brings, so the crystal may be unstable against one.", "The hull is built from a list of measured and predicted phases of these elements, in the same method. Most of those were relaxed by a learned potential and then loosely by DFT, which in a few left the potential's cell as it was.", "In our tests the cohesive energies of 22 transition metals missed by 0.4 eV per atom on average, and a compound carries its elements' errors in proportion.", "The states at the Fermi level are averaged over about 0.1 eV.", "A label such as Y1 counts that element's sites, in the structure's order.", "The formation energy is relative to hcp Y (ferromagnetic in r²SCAN, unlike the real metal; the moments lower that metal by about 40 meV per Y atom), hcp Sc (ferromagnetic in r²SCAN, unlike the real metal; the moments lower that metal by about 40 meV per Sc atom) and hcp Ru.", "Our list of phases has no other structure of this formula, so none was compared."], "values": {"formation_energy_eV_per_atom": -0.326, "energy_above_hull_meV_per_atom": 46, "cohesive_energy_eV_per_atom": 5.52, "band_gap_eV": 0.0, "states_at_fermi_level_per_eV_per_atom": 0.69, "unenhanced_sommerfeld_coefficient_mJ_per_K2_per_mol_of_atoms": 1.62, "density_g_per_cm3": 7.98, "volume_Å3_per_atom": 18.86, "magnetic_order": "none", "dimensions_of_bonding": 3, "is_polar": false, "nearest_neighbours_Å": {"Sc–Ru": 2.82, "Y–Ru": 2.92}, "neighbours": {"Y1": "8 Ru (4 at 2.92 and 4 at 2.94 Å), 1 Sc at 3.27 Å and 5 Y (4 at 3.35 and 1 at 3.42 Å)", "Y2": "8 Ru at 2.92 Å and 6 Y (4 at 3.35 and 2 at 3.42 Å)", "Sc": "8 Ru at 2.82 Å, 2 Y at 3.27 Å and 4 Sc at 3.35 Å", "Ru1": "8 Y at 2.92 Å and 6 Ru (4 at 3.35 and 2 at 3.43 Å)", "Ru2": "4 Sc at 2.82 Å, 4 Y at 2.94 Å and 6 Ru (1 at 3.06, 4 at 3.35 and 1 at 3.45 Å)", "Ru3": "8 Y at 2.92 Å and 6 Ru (4 at 3.35, 1 at 3.43 and 1 at 3.45 Å)"}, "lowest_mixture_of_other_formulas": [{"formula": "Y3Ru2", "space_group": "I4/mmm", "share_of_atoms": 0.5, "formation_energy_eV_per_atom": -0.331, "structure_is_by_analogy": true}, {"formula": "YRu2", "space_group": "P6_3/mmc", "share_of_atoms": 0.3, "formation_energy_eV_per_atom": -0.314, "structure_is_from": "the Materials Project"}, {"formula": "ScRu", "space_group": "Pm-3m", "share_of_atoms": 0.2, "formation_energy_eV_per_atom": -0.559, "structure_is_from": "the Materials Project"}], "energy_above_that_mixture_meV_per_atom": 46}, "structure": {"cell": {"a": 3.35, "c": 16.801}, "sites": [["Y", "2g", 0, 0, 0.1944], ["Y", "2g", 0, 0, 0.3981], ["Sc", "1a", 0, 0, 0], ["Ru", "1d", 0.5, 0.5, 0.5], ["Ru", "2h", 0.5, 0.5, 0.091], ["Ru", "2h", 0.5, 0.5, 0.2961]], "relaxed_in": "r²SCAN", "before_relaxation": {"source": "a calculated one from the Alexandria database", "space_group": "P4/mmm", "cell": {"a": 3.374, "c": 16.872}, "sites": [["Y", "2g", 0, 0, 0.1944], ["Y", "2g", 0, 0, 0.3981], ["Sc", "1a", 0, 0, 0], ["Ru", "1d", 0.5, 0.5, 0.5], ["Ru", "2h", 0.5, 0.5, 0.0901], ["Ru", "2h", 0.5, 0.5, 0.2956]]}}, "notes_on_the_results": {"notes": ["No lower state came from starting with parallel or opposed spins."]}, "run_times": {"relaxation_and_ground_state": ["The learned potential PET-MAD, first guess at the structure, which DFT may not use (10 atoms): 11 s on 4 vCPUs (AMD EPYC).", "r²SCAN single point, 11 runs (10 atoms): from 8 s (256 k-points, light settings) to 25 s (256 k-points, spin-polarised, light settings) on 4 vCPUs (AMD EPYC), summing to 3.3 min.", "r²SCAN single point, 2 runs (20 atoms, 128 k-points, spin-polarised, light settings): 15 s each on 16 vCPUs (AMD EPYC).", "r²SCAN relaxation (10 atoms, 256 k-points, 4 steps): 9 s on 16 vCPUs (AMD EPYC).", "r²SCAN single point with band energies (10 atoms, 288 k-points, bands at 141 k-points): 10 s on 16 vCPUs (AMD EPYC).", "Together these used 27 vCPU-minutes."]}}